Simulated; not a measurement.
{"formula": "Sc8Cu2Al", "space_group": "C2/m", "property": "magnetic ground state among collinear orders", "method": {"name": "r²SCAN", "program": "dft", "known_error": "On metals with no moment on V to Ni or in an f shell in our tests, it told rightly whether a magnet has a net moment or is an antiferromagnet in 4 of 7, gave moments to 7 of 18 that have no magnetic order, and made weak magnets' moments several times too large. Its competing phases and elements may have used any of our builds. Put on one zero, their energies agreed within 0.13 meV per atom in nine of ten, but about one magnetic run in fifty ended in another state."}, "notes": ["The moments are spins alone, and a site's is that within a sphere whose radius is about 0.4 of its atom's shortest bond.", "A label such as Sc1 counts that element's sites, in the structure's order."], "caution": "Some of these results are doubtful; see the notes after them.", "values": {"magnetic_order": "antiferromagnetic", "kind_of_order_is_decided_in_this_method": false, "net_moment_μB_per_formula_unit": 0.0, "site_moments_μB": {"Sc1": [0.16, -0.16], "Sc4": [0.21, -0.21]}, "list_of_orders": [{"order": "the ground state's order (spins opposed in all of the Sc1–Sc1 pairs at 4.81 Å and all of the Sc4–Sc4 pairs at 4.84 Å)", "energy_meV_per_magnetic_atom": -0.5}, {"order": "parallel spins", "energy_meV_per_magnetic_atom": 0}, {"order": "spins opposed in all of the Sc1–Sc1 pairs at 4.81 Å and none of the Sc4–Sc4 pairs at 4.84 Å", "energy_meV_per_magnetic_atom": 0.1}]}, "structure": {"cell": {"a": 17.675, "b": 3.312, "c": 8.147, "beta": 103.33}, "sites": [["Sc", "4i", 0.1203, 0, 0.474], ["Sc", "4i", 0.193, 0, 0.8557], ["Sc", "4i", 0.3679, 0, 0.8522], ["Sc", "4i", 0.4667, 0, 0.2729], ["Cu", "4i", 0.256, 0, 0.3745], ["Al", "2a", 0, 0, 0]], "relaxed_in": "r²SCAN", "starting_structure": "a calculated one from the Alexandria database"}, "ground_state": {"method": "r²SCAN", "program": "dft", "energy_above_hull_meV_per_atom": 95}, "notes_on_the_results": {"notes": ["By their coarse meshes of k-points, the list's energies can be several meV off.", "The magnetic order is undecided, since the lowest states are too close to rank with confidence. One of them has a net moment of 1.4 μB per formula unit, and the values are for another. Spins are parallel out to 4.37 Å, and opposed in all of the Sc1–Sc1 pairs at 4.80 Å and in all of the Sc4–Sc4 pairs at 4.86 Å. DFT often gives a metal weak moments that the real one lacks, so this one's may not be real.", "This is the lowest state found from 27 collinear starts. The list's distances and energies, per magnetic atom, are from rougher runs with fewer k-points, on the structure relaxed from parallel spins. With the two compared states relaxed and with the full k-points, this state lies 0.6 meV per magnetic atom below parallel spins. The list leaves out further states, from +3.5 up. The atoms that count as magnetic here are half of the Sc."]}}